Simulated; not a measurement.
{"formula": "La12Ga9Ge11", "space_group": "Amm2", "property": "relaxed structure and formation energy", "method": {"name": "r²SCAN", "program": "dft", "known_error": "On alloys and other crystals with few anions or none in our tests, it missed measured formation enthalpies by 0.05 eV per atom and volumes by 1.5% on average. Its competing phases and elements may have used any of our builds. Put on one zero, their energies agreed within 0.13 meV per atom in nine of ten, but about one magnetic run in fifty ended in another state."}, "notes": ["A learned potential took the relaxation's first steps, and DFT finished it. No distortion of lower symmetry was looked for, except any that an order of spins or orbitals brings, so the crystal may be unstable against one.", "The hull is built from a list of measured and predicted phases of these elements, in the same method. Most of those were relaxed by a learned potential and then loosely by DFT, which in a few left the potential's cell as it was.", "The states at the Fermi level are averaged over about 0.1 eV.", "A label such as La1 counts that element's sites, in the structure's order.", "The formation energy is relative to double hcp La, α-Ga and diamond Ge.", "Our list of phases has no other structure of this formula, so none was compared."], "values": {"formation_energy_eV_per_atom": -0.864, "energy_above_hull_meV_per_atom": 16, "cohesive_energy_eV_per_atom": 4.47, "band_gap_eV": 0.0, "states_at_fermi_level_per_eV_per_atom": 0.37, "unenhanced_sommerfeld_coefficient_mJ_per_K2_per_mol_of_atoms": 0.87, "density_g_per_cm3": 6.64, "volume_Å3_per_atom": 24.18, "magnetic_order": "none", "dimensions_of_bonding": 3, "is_polar": true, "nearest_neighbours_Å": {"Ga–Ge": 2.64, "Ge–Ge": 2.66, "La–Ga": 3.05, "La–Ge": 3.15}, "neighbours": {"La1": "5 Ga (2 at 3.06, 1 at 3.18 and 2 at 3.32 Å), 4 Ge (2 at 3.20 and 2 at 3.51 Å) and 4 La at 4.01 Å", "La2 and La3": "4 Ga at 3.05 to 3.34 Å, 5 Ge at 3.18 to 3.51 Å and 4 La at 4.00 to 4.03 Å", "La4": "5 Ge at 3.15 to 3.34 Å, 5 Ga at 3.20 to 3.39 Å and 7 La at 4.00 to 4.22 Å", "La5": "6 Ge (2 at 3.16, 2 at 3.19 and 2 at 3.35 Å), 4 Ga (2 at 3.24 and 2 at 3.37 Å) and 7 La at 4.01 to 4.20 Å", "Ga1": "2 Ge at 2.69 Å, 2 Ga at 2.71 Å and 5 La (1 at 3.18 and 4 at 3.20 Å)", "Ga2": "2 Ge at 2.64 Å, 1 Ga at 2.71 Å and 6 La at 3.09 to 3.39 Å [1 more Ga at 3.37 Å]", "Ga3, Ga4 and Ga5": "3 Ge at 2.66 to 2.76 Å, 6 La at 3.05 to 3.37 Å and 1 Ga at 3.27 to 3.37 Å", "Ge1 and Ge2": "2 Ge at 2.66 to 2.67 Å, 2 Ga at 2.75 to 2.76 Å and 5 La at 3.18 to 3.19 Å", "Ge3": "3 Ga (2 at 2.64 and 1 at 2.69 Å) and 6 La at 3.16 to 3.51 Å", "Ge4 and Ge5": "1 Ge at 2.66 to 2.67 Å, 2 Ga at 2.66 Å and 6 La at 3.15 to 3.51 Å"}, "lowest_mixture_of_other_formulas": [{"formula": "LaGaGe", "space_group": "P3m1", "share_of_atoms": 0.769, "formation_energy_eV_per_atom": -0.86, "structure_is_from": "Alexandria"}, {"formula": "La4Ge3", "space_group": "I-43d", "share_of_atoms": 0.175, "formation_energy_eV_per_atom": -0.974, "structure_is_by_analogy": true}, {"formula": "La3Ga4Ge2", "space_group": "C2/m", "share_of_atoms": 0.056, "formation_energy_eV_per_atom": -0.855, "structure_is_from": "Alexandria"}], "energy_above_that_mixture_meV_per_atom": 16}, "structure": {"cell": {"a": 19.539, "b": 9.901, "c": 8}, "sites": [["La", "2a", 0, 0, 0], ["La", "2b", 0.5, 0, 0.0061], ["La", "4c", 0.2492, 0, 0.6951], ["La", "8f", 0.1253, 0.2039, 0.3484], ["La", "8f", 0.3749, 0.2026, 0.3505], ["Ga", "2a", 0, 0, 0.397], ["Ga", "4c", 0.0919, 0, 0.6508], ["Ga", "4c", 0.1555, 0, 0.0425], ["Ga", "4c", 0.3445, 0, 0.0412], ["Ga", "4c", 0.405, 0, 0.6598], ["Ge", "2b", 0.5, 0, 0.4039], ["Ge", "4c", 0.2499, 0, 0.2974], ["Ge", "4d", 0, 0.1945, 0.6325], ["Ge", "4e", 0.5, 0.1918, 0.637], ["Ge", "8f", 0.2499, 0.1923, 0.0638]], "relaxed_in": "r²SCAN", "before_relaxation": {"source": "a guess, made by putting other elements into another crystal's structure, and relaxing or resizing it with learned potentials", "space_group": "Amm2", "cell": {"a": 19.538, "b": 9.939, "c": 8}, "sites": [["La", "2a", 0, 0, 0], ["La", "2b", 0.5, 0, 0.0034], ["La", "4c", 0.2497, 0, 0.6911], ["La", "8f", 0.1248, 0.204, 0.3464], ["La", "8f", 0.3751, 0.2028, 0.3467], ["Ga", "2a", 0, 0, 0.3958], ["Ga", "4c", 0.0924, 0, 0.6502], ["Ga", "4c", 0.1561, 0, 0.0375], ["Ga", "4c", 0.3441, 0, 0.0357], ["Ga", "4c", 0.4061, 0, 0.6577], ["Ge", "2b", 0.5, 0, 0.3978], ["Ge", "4c", 0.2504, 0, 0.2952], ["Ge", "4d", 0, 0.1937, 0.6312], ["Ge", "4e", 0.5, 0.1911, 0.6304], ["Ge", "8f", 0.2501, 0.1909, 0.0626]]}}, "notes_on_the_results": {"notes": ["The relaxed crystal is itself among the listed phases, one built by analogy with a form of Er₁₂Ga₉Ge₁₁.", "No lower state came from starting with parallel spins."]}, "run_times": {"relaxation_and_ground_state": ["The learned potential PET-MAD, first guess at the structure, which DFT may not use (32 atoms): 17 s on 4 vCPUs (Intel Xeon).", "r²SCAN single point, 5 runs (32 atoms): from 26 s (48 k-points, light settings) to 65 s (16 k-points, spin-polarised) on 16 vCPUs (Intel Xeon), summing to 4.3 min.", "r²SCAN relaxation (32 atoms, 50 k-points, 6 steps): 79 s on 16 vCPUs (Intel Xeon).", "r²SCAN single point with band energies (32 atoms, 72 k-points, bands at 62 k-points): 59 s on 16 vCPUs (AMD EPYC).", "Together these used 1.8 vCPU-hours."]}}